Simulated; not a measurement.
{"subject": "A step of wet etching: the Si–O bond of SiF₃–OSiH₃, attacked in water by OH⁻, with 6 further water molecules", "context": "The cluster is a free molecule that stands for one site of SiO₂, with no lattice to hold it. The etchant is met in TMAH, KOH and ammonia baths. Clusters and etchants are crossed systematically, so this needn't be a workable etch, and one step's rate isn't a film's etch rate.", "cluster_smiles": "F[Si:1](F)(F)[O:2][SiH3]", "etchant_smiles": "[OH-:3]", "numbered_atoms": "1 is the centre, 2 leaves it, and 3 or an atom like it attacks. Protons on N, O, S and halogens are free to move, so the names are of the starting forms.", "total_charge": -1, "method": {"search": "A learned potential (OrbMol-v2), with a correction for the solvent that we fitted to DFT, searched at random for the complexes, intermediates and saddles, with protons passing directly or by way of the other molecules. It kept only paths on which the named etchant breaks the named bond, though a water may bind the centre too, and which leave the cluster's other bonds whole. So an attack by another of the molecules, on another bond or on a capping group may be faster. Most of that search ran on a quicker network that we taught to copy the potential, which then refined the lowest. All structures are closed shells, so no path by way of radicals, or of the solid's own electrons and holes, was searched.", "structures_and_vibrations": "B3LYP-D4 in PySCF, in a C-PCM continuum of water with SMD's radii (but at least 2 Å for metals), then converged the lowest candidates, followed each saddle downhill to both its ends by relaxations in short steps, and gave the vibrations, by differences of its forces. Its basis is def2-SVP on H to F, and def2-TZVP on heavier atoms without the main groups' f functions, with diffuse functions on N, chalcogens and halogens. Every structure, vibration and energy here is from DFT or beyond. ", "energies": "Final energies are single points by PySCF, in the def2-TZVPD basis with density fitting, in SMD's continuum of water at 25 °C, with SMD18's radii for Br and I and at least 2 Å for each metal. Elements past Kr have def2's scalar-relativistic core potentials, and there is no other relativity, no spin–orbit coupling and no counterpoise correction. The second continuum is C-PCM, with 1.2 times the van der Waals radii (1.32 Å for H, and at least 2.4 Å for metals) and no surface tensions. The values in a vacuum are on the same structures. There most ions with two or more negative charges don't bind their last electrons, which only the basis holds in. CCSD(T) is a composite estimate of its basis limit in a vacuum, with ωB97M-V's solvation energy added: Hartree–Fock in quadruple zeta, MP2's correlation extrapolated from triple and quadruple zeta (both by PySCF), and Psi4's DLPNO-CCSD(T) less its local MP2 in triple zeta, with its normal cut-offs, but for a tight one on pairs and looser ones on triples. The bases are jun-cc-pV(n+d)Z for H, B to F and Al to Cl, cc-pwCVnZ for the d block, and aug-cc-pwCVnZ less its highest diffuse shell for the heavier p block, with core potentials from Cu on. The d block's outer cores and the heavier p block's d shells are correlated, and other cores are frozen. On 14 small reactions of ours, the local approximation was 0.014 eV (0.6% of their mean size) from canonical CCSD(T) on average, and at most 0.04 eV (3%), and bound every complex a little too weakly.", "charges_and_bond_orders": "Charges, Wiberg's bond orders (both in intrinsic atomic orbitals) and frontier levels are ωB97M-V's in SMD. Atoms are numbered by their lines in that point's own structure, and angles are in degrees.", "free_energies": "A free energy adds to each method's energy the zero-point and thermal terms of a rigid rotor and harmonic oscillator, with Grimme's free-rotor entropy for soft modes, at 1 mol/L. Each state is the lowest arrangement that was found for it, with no symmetry number or entropy of conformers, so values are for one bond. Changes of conformer and of hydrogen bonds, the moves of protons away from an intermediate's centre or within the reactants' and products' complexes, and a metal's uptake of water are all taken to be fast.", "barriers_and_rates": "The barrier is the largest rise in free energy along the path, from the separate reactants, their complex, or any intermediate that is reached before that rise's top. B3LYP-D4, with estimated thermal terms, judges which minima off the path are so reached. But where such a minimum seemed deep enough to raise the barrier, and its way in lay within about 30 kJ/mol of that top, ωB97M-V at 25 °C settles it for all methods. Every method's barrier is along the path that is lowest by ωB97M-V, which needn't be its own lowest. Rates are Eyring's, with no tunnelling or recrossing. The continuum is that of pure water at 25 °C at every temperature, which is a rough stand-in for a hot or concentrated bath, and its own entropy is counted in the energy. Bringing molecules together costs a gas's entropy here, so a barrier from the separate reactants probably grows too fast with temperature, by roughly 15 kJ/mol in 100 K, and these rates give no reliable activation energy."}, "known_errors": "These calculations missed their check against measurements, in every method. On 31 measured rates of molecules in water, ωB97M-V's barriers are 13 kJ/mol (17%) off on average, which is over a hundredfold in rate. It orders 49 of 53 clearly different pairs of molecules' rates rightly, but its differences are about as far off as the measured ones are large. Against 19 etch rates of Si, Ge and their compounds, each taken as one site's barrier, it's 27 kJ/mol (30%) off, and orders only 16 of 21 clear pairs rightly, so it doesn't predict selectivities. Its 22 activation energies are 30 kJ/mol (51%) too low on average. No molecule tested an oxidation, fluoride's attack on Si, or any bond of Si or Ge but Si–O, and nothing tested HfO₂, ZrO₂, a low-k film or any III–V compound but AlN. For Si–O bonds, ωB97M-V's barriers are 13 kJ/mol (19%) too high on average for four methylsiloxanes with H₃O⁺ and OH⁻, but 30 (30%) too low against six etch rates of silica. Water's own path also runs in such a bath, so a barrier above water's doesn't mean that this etchant slows the step. In our own tests, three new searches in place of the one, with an earlier and less thorough way of following them up, moved 102 barriers by 4 kJ/mol (6%) on average, 13 of them by over 10, and by at most 26. Converging and vibrating the structures again in a triple-zeta basis on every atom moved 21 smaller cases' barriers by 1.2 kJ/mol (1.4%) on average, and by at most 4. The forces leave out the grid's response. Adding it, on a finer grid, moved 34 structures' free energies by 0.3 kJ/mol on average (0.4% of a typical barrier), and by at most 3.", "separate_reactants": {"about": "The zero of every level is the cluster alone at 1 mol/L, and the etchant together with its waters at 1 mol/L, each in the continuum. The etchant's waters are arranged as in a further search, for forms with fewer hydrogen bonds, whose softer vibrations lower the free energy. ", "cluster": {"centre": "Si2", "centre's_charge": 2.16, "centre's_neighbours": [{"atoms": "Si2–O5", "group": "O(Si), which leaves", "length_ang": 1.569, "bond_order": 0.81, "charge": -1.02, "hydrogen_bonds_accepted": 0}, {"atoms": "Si2–F1", "group": "F", "length_ang": 1.585, "bond_order": 0.66, "charge": -0.57, "hydrogen_bonds_accepted": 0, "angle_from_the_leaving_atom": 112}, {"atoms": "Si2–F3", "group": "F", "length_ang": 1.586, "bond_order": 0.66, "charge": -0.57, "hydrogen_bonds_accepted": 0, "angle_from_the_leaving_atom": 112}, {"atoms": "Si2–F4", "group": "F", "length_ang": 1.586, "bond_order": 0.66, "charge": -0.57, "hydrogen_bonds_accepted": 0, "angle_from_the_leaving_atom": 112}], "highest_filled_eV": -11.712, "lowest_empty_eV": 0.612}, "etchant_with_its_waters": {"molecules": "OH⁻ + 6 H₂O", "highest_filled_eV": -10.06}}, "mechanism": "associative: the centre takes a new group, and the bond breaks afterwards", "lowest_path_found": [{"point": "the reactants' complex", "molecules": "Si₂H₃OF₃ + OH⁻ + 6 H₂O", "free_energy_at_25_C_kJ_per_mol": {"ωB97M-V": 34.3, "PBE0-D3(BJ)": 36.8, "r²SCAN-D4": 28.1, "LC-ωPBE-D3(BJ)": 42.8, "ωB97M-V in C-PCM": 33.7}, "energy_without_thermal_terms_by_ωB97M-V_kJ_per_mol": -39.7, "centre": "Si2", "centre's_charge": 2.11, "centre's_neighbours": [{"atoms": "Si2–O5", "group": "O(Si), which leaves", "length_ang": 1.582, "bond_order": 0.8, "charge": -1.01, "hydrogen_bonds_accepted": 0}, {"atoms": "Si2–F1", "group": "F", "length_ang": 1.585, "bond_order": 0.65, "charge": -0.56, "hydrogen_bonds_accepted": 0, "angle_from_the_leaving_atom": 115}, {"atoms": "Si2–F3", "group": "F", "length_ang": 1.586, "bond_order": 0.66, "charge": -0.57, "hydrogen_bonds_accepted": 0, "angle_from_the_leaving_atom": 116}, {"atoms": "Si2–F4", "group": "F", "length_ang": 1.598, "bond_order": 0.64, "charge": -0.58, "hydrogen_bonds_accepted": 0, "angle_from_the_leaving_atom": 107}], "imaginary_modes_counted_as_real_per_cm": ["12i"]}, {"point": "held point 1", "what": "No lower saddle was found for this part, in which Si2–O7 forms and H17 moves from O7 to O13. In its place this is the structure relaxed with Si2–O7 held apart, from which DFT falls to the bonded side when it's let go.", "force_left_on_that_bond_eV_per_ang": 0.07, "free_energy_at_25_C_kJ_per_mol": {"ωB97M-V": 36.1, "PBE0-D3(BJ)": 37.9, "r²SCAN-D4": 30.9, "LC-ωPBE-D3(BJ)": 42.2, "ωB97M-V in C-PCM": 34.3}, "energy_without_thermal_terms_by_ωB97M-V_kJ_per_mol": -32.3, "centre": "Si2", "centre's_charge": 2.13, "centre's_neighbours": [{"atoms": "Si2–O5", "group": "O(Si), which leaves", "length_ang": 1.575, "bond_order": 0.81, "charge": -1.02, "hydrogen_bonds_accepted": 0}, {"atoms": "Si2–F1", "group": "F", "length_ang": 1.588, "bond_order": 0.66, "charge": -0.57, "hydrogen_bonds_accepted": 0, "angle_from_the_leaving_atom": 110}, {"atoms": "Si2–F3", "group": "F", "length_ang": 1.584, "bond_order": 0.66, "charge": -0.56, "hydrogen_bonds_accepted": 0, "angle_from_the_leaving_atom": 113}, {"atoms": "Si2–F4", "group": "F", "length_ang": 1.585, "bond_order": 0.66, "charge": -0.57, "hydrogen_bonds_accepted": 0, "angle_from_the_leaving_atom": 113}, {"atoms": "Si2–O7", "group": "OH₂", "length_ang": 3.368, "bond_order": 0, "charge": -0.81, "hydrogen_bonds_accepted": 1, "angle_from_the_leaving_atom": 71}]}, {"point": "intermediate 1", "what": "an adduct", "molecules": "Si₂H₄O₂F₃⁻ + 6 H₂O", "free_energy_at_25_C_kJ_per_mol": {"ωB97M-V": -72.8, "PBE0-D3(BJ)": -65.7, "r²SCAN-D4": -69.6, "LC-ωPBE-D3(BJ)": -66.6, "ωB97M-V in C-PCM": -73.6}, "energy_without_thermal_terms_by_ωB97M-V_kJ_per_mol": -161.2, "centre": "Si2", "centre's_charge": 1.99, "centre's_neighbours": [{"atoms": "Si2–O5", "group": "O(Si), which leaves", "length_ang": 1.675, "bond_order": 0.65, "charge": -1.01, "hydrogen_bonds_accepted": 1}, {"atoms": "Si2–F1", "group": "F", "length_ang": 1.643, "bond_order": 0.59, "charge": -0.6, "hydrogen_bonds_accepted": 0, "angle_from_the_leaving_atom": 118}, {"atoms": "Si2–F3", "group": "F", "length_ang": 1.718, "bond_order": 0.49, "charge": -0.64, "hydrogen_bonds_accepted": 0, "angle_from_the_leaving_atom": 91}, {"atoms": "Si2–F4", "group": "F", "length_ang": 1.711, "bond_order": 0.49, "charge": -0.62, "hydrogen_bonds_accepted": 1, "angle_from_the_leaving_atom": 90}, {"atoms": "Si2–O10", "group": "OH", "length_ang": 1.658, "bond_order": 0.72, "charge": -0.9, "hydrogen_bonds_accepted": 1, "angle_from_the_leaving_atom": 122}]}, {"point": "saddle 1", "what": "Between the two ends of its descents, Si2–O7 forms.", "unstable_mode_per_cm": "89i", "that_mode_mostly_changes": ["Si2–O7"], "free_energy_at_25_C_kJ_per_mol": {"ωB97M-V": -46.2, "PBE0-D3(BJ)": -31.1, "r²SCAN-D4": -40.6, "LC-ωPBE-D3(BJ)": -37.3, "ωB97M-V in C-PCM": -45.1}, "energy_without_thermal_terms_by_ωB97M-V_kJ_per_mol": -131.8, "centre": "Si2", "centre's_charge": 1.97, "centre's_neighbours": [{"atoms": "Si2–O5", "group": "O(Si), which leaves", "length_ang": 1.697, "bond_order": 0.63, "charge": -1.0, "hydrogen_bonds_accepted": 1}, {"atoms": "Si2–F1", "group": "F", "length_ang": 1.692, "bond_order": 0.5, "charge": -0.61, "hydrogen_bonds_accepted": 1, "angle_from_the_leaving_atom": 89}, {"atoms": "Si2–F3", "group": "F", "length_ang": 1.646, "bond_order": 0.57, "charge": -0.62, "hydrogen_bonds_accepted": 0, "angle_from_the_leaving_atom": 103}, {"atoms": "Si2–F4", "group": "F", "length_ang": 1.707, "bond_order": 0.5, "charge": -0.63, "hydrogen_bonds_accepted": 0, "angle_from_the_leaving_atom": 89}, {"atoms": "Si2–O7", "group": "OH₂", "length_ang": 2.688, "bond_order": 0.1, "charge": -0.79, "hydrogen_bonds_accepted": 0, "angle_from_the_leaving_atom": 77}, {"atoms": "Si2–O12", "group": "OH", "length_ang": 1.699, "bond_order": 0.66, "charge": -0.88, "hydrogen_bonds_accepted": 1, "angle_from_the_leaving_atom": 153}]}, {"point": "intermediate 2", "what": "an adduct", "molecules": "Si₂H₆O₃F₃⁻ + 5 H₂O", "free_energy_at_25_C_kJ_per_mol": {"ωB97M-V": -49.1, "PBE0-D3(BJ)": -36.9, "r²SCAN-D4": -46.5, "LC-ωPBE-D3(BJ)": -44.9, "ωB97M-V in C-PCM": -50.3}, "energy_without_thermal_terms_by_ωB97M-V_kJ_per_mol": -145.9, "centre": "Si2", "centre's_charge": 1.93, "centre's_neighbours": [{"atoms": "Si2–O5", "group": "O(Si), which leaves", "length_ang": 1.763, "bond_order": 0.53, "charge": -1.01, "hydrogen_bonds_accepted": 1}, {"atoms": "Si2–F1", "group": "F", "length_ang": 1.711, "bond_order": 0.5, "charge": -0.64, "hydrogen_bonds_accepted": 0, "angle_from_the_leaving_atom": 91}, {"atoms": "Si2–F3", "group": "F", "length_ang": 1.714, "bond_order": 0.5, "charge": -0.66, "hydrogen_bonds_accepted": 0, "angle_from_the_leaving_atom": 179}, {"atoms": "Si2–F4", "group": "F", "length_ang": 1.704, "bond_order": 0.51, "charge": -0.65, "hydrogen_bonds_accepted": 0, "angle_from_the_leaving_atom": 91}, {"atoms": "Si2–O7", "group": "OH₂", "length_ang": 1.885, "bond_order": 0.4, "charge": -0.71, "hydrogen_bonds_accepted": 0, "angle_from_the_leaving_atom": 91}, {"atoms": "Si2–O12", "group": "OH", "length_ang": 1.744, "bond_order": 0.57, "charge": -0.9, "hydrogen_bonds_accepted": 1, "angle_from_the_leaving_atom": 90}]}, {"point": "saddle 2", "what": "Between the two ends of its descents, H23 moves from O10 to O11 and H26 moves from O12 to O10.", "unstable_mode_per_cm": "744i", "that_mode_mostly_changes": ["O11–H23", "O10–H23"], "free_energy_at_25_C_kJ_per_mol": {"ωB97M-V": -22.8, "PBE0-D3(BJ)": -18.4, "r²SCAN-D4": -33.8, "LC-ωPBE-D3(BJ)": -23.6, "ωB97M-V in C-PCM": -21.5}, "energy_without_thermal_terms_by_ωB97M-V_kJ_per_mol": -105.5, "note": "By ωB97M-V, with the thermal terms, it lies under a neighbouring minimum, and so is no barrier from that side.", "centre": "Si2", "centre's_charge": 1.91, "centre's_neighbours": [{"atoms": "Si2–O5", "group": "O(Si), which leaves", "length_ang": 1.783, "bond_order": 0.5, "charge": -1.0, "hydrogen_bonds_accepted": 1}, {"atoms": "Si2–F1", "group": "F", "length_ang": 1.731, "bond_order": 0.46, "charge": -0.62, "hydrogen_bonds_accepted": 1, "angle_from_the_leaving_atom": 90}, {"atoms": "Si2–F3", "group": "F", "length_ang": 1.729, "bond_order": 0.47, "charge": -0.65, "hydrogen_bonds_accepted": 0, "angle_from_the_leaving_atom": 90}, {"atoms": "Si2–F4", "group": "F", "length_ang": 1.724, "bond_order": 0.49, "charge": -0.66, "hydrogen_bonds_accepted": 0, "angle_from_the_leaving_atom": 178}, {"atoms": "Si2–O7", "group": "OH", "length_ang": 1.761, "bond_order": 0.57, "charge": -0.89, "hydrogen_bonds_accepted": 1, "angle_from_the_leaving_atom": 89}, {"atoms": "Si2–O12", "group": "OH", "length_ang": 1.798, "bond_order": 0.52, "charge": -0.85, "hydrogen_bonds_accepted": 1, "angle_from_the_leaving_atom": 92}], "other_changing_bonds": [{"atoms": "O10–H23", "length_ang": 1.195, "bond_order": 0.43}, {"atoms": "O10–H26", "length_ang": 1.071, "bond_order": 0.58}, {"atoms": "O11–H23", "length_ang": 1.225, "bond_order": 0.41}, {"atoms": "O12–H26", "length_ang": 1.413, "bond_order": 0.26}]}, {"point": "intermediate 3", "what": "an adduct", "molecules": "Si₂H₅O₃F₃²⁻ + H₃O⁺ + 4 H₂O", "free_energy_at_25_C_kJ_per_mol": {"ωB97M-V": -20.3, "PBE0-D3(BJ)": -13.7, "r²SCAN-D4": -27.0, "LC-ωPBE-D3(BJ)": -19.4, "ωB97M-V in C-PCM": -18.4}, "energy_without_thermal_terms_by_ωB97M-V_kJ_per_mol": -112.1, "centre": "Si2", "centre's_charge": 1.91, "centre's_neighbours": [{"atoms": "Si2–O5", "group": "O(Si), which leaves", "length_ang": 1.807, "bond_order": 0.48, "charge": -0.98, "hydrogen_bonds_accepted": 1}, {"atoms": "Si2–F1", "group": "F", "length_ang": 1.732, "bond_order": 0.46, "charge": -0.62, "hydrogen_bonds_accepted": 1, "angle_from_the_leaving_atom": 90}, {"atoms": "Si2–F3", "group": "F", "length_ang": 1.731, "bond_order": 0.47, "charge": -0.65, "hydrogen_bonds_accepted": 0, "angle_from_the_leaving_atom": 89}, {"atoms": "Si2–F4", "group": "F", "length_ang": 1.725, "bond_order": 0.49, "charge": -0.66, "hydrogen_bonds_accepted": 0, "angle_from_the_leaving_atom": 177}, {"atoms": "Si2–O7", "group": "OH", "length_ang": 1.765, "bond_order": 0.56, "charge": -0.89, "hydrogen_bonds_accepted": 1, "angle_from_the_leaving_atom": 88}, {"atoms": "Si2–O12", "group": "OH", "length_ang": 1.772, "bond_order": 0.56, "charge": -0.89, "hydrogen_bonds_accepted": 1, "angle_from_the_leaving_atom": 92}]}, {"point": "saddle 3", "what": "Between the two ends of its descents, H24 moves from O11 to O5.", "unstable_mode_per_cm": "577i", "that_mode_mostly_changes": ["O11–H24", "O5–H24"], "free_energy_at_25_C_kJ_per_mol": {"ωB97M-V": -28.0, "PBE0-D3(BJ)": -20.7, "r²SCAN-D4": -33.5, "LC-ωPBE-D3(BJ)": -27.1, "ωB97M-V in C-PCM": -29.1}, "energy_without_thermal_terms_by_ωB97M-V_kJ_per_mol": -111.4, "note": "By ωB97M-V, with the thermal terms, it lies under a neighbouring minimum, and so is no barrier from that side.", "centre": "Si2", "centre's_charge": 1.92, "centre's_neighbours": [{"atoms": "Si2–O5", "group": "OH(Si), which leaves", "length_ang": 1.861, "bond_order": 0.42, "charge": -0.91, "hydrogen_bonds_accepted": 0}, {"atoms": "Si2–F1", "group": "F", "length_ang": 1.723, "bond_order": 0.47, "charge": -0.62, "hydrogen_bonds_accepted": 1, "angle_from_the_leaving_atom": 89}, {"atoms": "Si2–F3", "group": "F", "length_ang": 1.724, "bond_order": 0.47, "charge": -0.64, "hydrogen_bonds_accepted": 0, "angle_from_the_leaving_atom": 88}, {"atoms": "Si2–F4", "group": "F", "length_ang": 1.71, "bond_order": 0.51, "charge": -0.65, "hydrogen_bonds_accepted": 0, "angle_from_the_leaving_atom": 177}, {"atoms": "Si2–O7", "group": "OH", "length_ang": 1.757, "bond_order": 0.57, "charge": -0.89, "hydrogen_bonds_accepted": 1, "angle_from_the_leaving_atom": 87}, {"atoms": "Si2–O12", "group": "OH", "length_ang": 1.758, "bond_order": 0.57, "charge": -0.89, "hydrogen_bonds_accepted": 1, "angle_from_the_leaving_atom": 91}], "other_changing_bonds": [{"atoms": "O5–H24", "length_ang": 1.196, "bond_order": 0.42}, {"atoms": "O11–H24", "length_ang": 1.221, "bond_order": 0.41}]}, {"point": "intermediate 4", "what": "an adduct", "molecules": "Si₂H₆O₃F₃⁻ + 5 H₂O", "free_energy_at_25_C_kJ_per_mol": {"ωB97M-V": -32.6, "PBE0-D3(BJ)": -20.6, "r²SCAN-D4": -30.0, "LC-ωPBE-D3(BJ)": -28.8, "ωB97M-V in C-PCM": -33.0}, "energy_without_thermal_terms_by_ωB97M-V_kJ_per_mol": -122.5, "centre": "Si2", "centre's_charge": 1.93, "centre's_neighbours": [{"atoms": "Si2–O5", "group": "OH(Si), which leaves", "length_ang": 1.975, "bond_order": 0.34, "charge": -0.85, "hydrogen_bonds_accepted": 0}, {"atoms": "Si2–F1", "group": "F", "length_ang": 1.734, "bond_order": 0.48, "charge": -0.61, "hydrogen_bonds_accepted": 1, "angle_from_the_leaving_atom": 85}, {"atoms": "Si2–F3", "group": "F", "length_ang": 1.714, "bond_order": 0.49, "charge": -0.63, "hydrogen_bonds_accepted": 0, "angle_from_the_leaving_atom": 83}, {"atoms": "Si2–F4", "group": "F", "length_ang": 1.692, "bond_order": 0.52, "charge": -0.65, "hydrogen_bonds_accepted": 0, "angle_from_the_leaving_atom": 173}, {"atoms": "Si2–O7", "group": "OH", "length_ang": 1.736, "bond_order": 0.58, "charge": -0.9, "hydrogen_bonds_accepted": 1, "angle_from_the_leaving_atom": 89}, {"atoms": "Si2–O12", "group": "OH", "length_ang": 1.725, "bond_order": 0.59, "charge": -0.89, "hydrogen_bonds_accepted": 1, "angle_from_the_leaving_atom": 89}]}, {"point": "saddle 4", "what": "Between the two ends of its descents, Si2–O5 breaks.", "unstable_mode_per_cm": "70i", "that_mode_mostly_changes": ["Si2–O5"], "free_energy_at_25_C_kJ_per_mol": {"ωB97M-V": -31.8, "PBE0-D3(BJ)": -19.7, "r²SCAN-D4": -28.0, "LC-ωPBE-D3(BJ)": -24.5, "ωB97M-V in C-PCM": -34.7}, "energy_without_thermal_terms_by_ωB97M-V_kJ_per_mol": -116.9, "centre": "Si2", "centre's_charge": 1.97, "centre's_neighbours": [{"atoms": "Si2–O5", "group": "OH(Si), which leaves", "length_ang": 2.474, "bond_order": 0.14, "charge": -0.89, "hydrogen_bonds_accepted": 0}, {"atoms": "Si2–F1", "group": "F", "length_ang": 1.689, "bond_order": 0.5, "charge": -0.61, "hydrogen_bonds_accepted": 1, "angle_from_the_leaving_atom": 85}, {"atoms": "Si2–F3", "group": "F", "length_ang": 1.701, "bond_order": 0.51, "charge": -0.64, "hydrogen_bonds_accepted": 0, "angle_from_the_leaving_atom": 83}, {"atoms": "Si2–F4", "group": "F", "length_ang": 1.656, "bond_order": 0.56, "charge": -0.63, "hydrogen_bonds_accepted": 0, "angle_from_the_leaving_atom": 179}, {"atoms": "Si2–O7", "group": "OH", "length_ang": 1.712, "bond_order": 0.64, "charge": -0.88, "hydrogen_bonds_accepted": 1, "angle_from_the_leaving_atom": 80}, {"atoms": "Si2–O12", "group": "OH", "length_ang": 1.709, "bond_order": 0.64, "charge": -0.88, "hydrogen_bonds_accepted": 1, "angle_from_the_leaving_atom": 81}]}, {"point": "the products' complex", "molecules": "SiH₂O₂F₃⁻ + SiH₄O + 5 H₂O", "free_energy_at_25_C_kJ_per_mol": {"ωB97M-V": -60.8, "PBE0-D3(BJ)": -55.3, "r²SCAN-D4": -59.3, "LC-ωPBE-D3(BJ)": -55.2, "ωB97M-V in C-PCM": -63.8}, "energy_without_thermal_terms_by_ωB97M-V_kJ_per_mol": -150.5, "centre": "Si2", "centre's_charge": 1.99, "centre's_neighbours": [{"atoms": "Si2–O5", "group": "OH(Si), which leaves", "length_ang": 3.727, "bond_order": 0, "charge": -0.92, "hydrogen_bonds_accepted": 1}, {"atoms": "Si2–F1", "group": "F", "length_ang": 1.713, "bond_order": 0.48, "charge": -0.63, "hydrogen_bonds_accepted": 1}, {"atoms": "Si2–F3", "group": "F", "length_ang": 1.714, "bond_order": 0.5, "charge": -0.65, "hydrogen_bonds_accepted": 0}, {"atoms": "Si2–F4", "group": "F", "length_ang": 1.642, "bond_order": 0.59, "charge": -0.6, "hydrogen_bonds_accepted": 0}, {"atoms": "Si2–O7", "group": "OH", "length_ang": 1.66, "bond_order": 0.7, "charge": -0.89, "hydrogen_bonds_accepted": 1}, {"atoms": "Si2–O12", "group": "OH", "length_ang": 1.681, "bond_order": 0.68, "charge": -0.89, "hydrogen_bonds_accepted": 1}]}], "barrier": {"at_25_C_kJ_per_mol": {"ωB97M-V": 52.5, "PBE0-D3(BJ)": 52.0, "r²SCAN-D4": 42.6, "LC-ωPBE-D3(BJ)": 47.2, "ωB97M-V in C-PCM": 55.2}, "range_over_the_methods_kJ_per_mol": 12.6, "that_range_as_percent_of_ωB97M-V's_barrier": 24, "by_ωB97M-V_it_runs": "from intermediate 1 to intermediate 3", "its_parts_by_ωB97M-V_kJ_per_mol": {"energy_in_a_vacuum": 91.0, "the_continuum": -41.9, "zero_point_energy": -3.4, "thermal_enthalpy": -5.0, "minus_T_times_entropy": 11.8}, "the_same_rise_by_the_structures'_B3LYP-D4_kJ_per_mol": 50.6}, "rates": [{"celsius": 25, "barrier_by_ωB97M-V_kJ_per_mol": 52.5, "log10_of_the_rate_per_second_with_1_mol_per_L_of_etchant": {"ωB97M-V": 3.6, "PBE0-D3(BJ)": 3.7, "r²SCAN-D4": 5.3, "LC-ωPBE-D3(BJ)": 4.5, "ωB97M-V in C-PCM": 3.1}}, {"celsius": 80, "barrier_by_ωB97M-V_kJ_per_mol": 54.2, "log10_of_the_rate_per_second_with_1_mol_per_L_of_etchant": {"ωB97M-V": 4.8, "PBE0-D3(BJ)": 4.9, "r²SCAN-D4": 6.3, "LC-ωPBE-D3(BJ)": 4.9, "ωB97M-V in C-PCM": 4.4}}], "another_path": {"mechanism": "associative: the centre takes a new group, and the bond breaks afterwards", "points": ["the reactants' complex", {"point": "held point 2", "what": "No lower saddle was found for this part, in which Si2–O13 forms. In its place this is the structure relaxed with Si2–O13 held apart, from which DFT falls to the bonded side when it's let go.", "force_left_on_that_bond_eV_per_ang": 0.09, "free_energy_at_25_C_kJ_per_mol": {"ωB97M-V": 38.6, "PBE0-D3(BJ)": 39.5, "r²SCAN-D4": 33.8, "LC-ωPBE-D3(BJ)": 43.2, "ωB97M-V in C-PCM": 40.4}, "energy_without_thermal_terms_by_ωB97M-V_kJ_per_mol": -30.8, "centre": "Si2", "centre's_charge": 2.12, "centre's_neighbours": [{"atoms": "Si2–O5", "group": "O(Si), which leaves", "length_ang": 1.577, "bond_order": 0.81, "charge": -1.01, "hydrogen_bonds_accepted": 0}, {"atoms": "Si2–F1", "group": "F", "length_ang": 1.585, "bond_order": 0.66, "charge": -0.56, "hydrogen_bonds_accepted": 0, "angle_from_the_leaving_atom": 113}, {"atoms": "Si2–F3", "group": "F", "length_ang": 1.581, "bond_order": 0.66, "charge": -0.56, "hydrogen_bonds_accepted": 0, "angle_from_the_leaving_atom": 113}, {"atoms": "Si2–F4", "group": "F", "length_ang": 1.588, "bond_order": 0.66, "charge": -0.57, "hydrogen_bonds_accepted": 0, "angle_from_the_leaving_atom": 110}, {"atoms": "Si2–O13", "group": "OH₂", "length_ang": 3.367, "bond_order": 0, "charge": -0.85, "hydrogen_bonds_accepted": 0, "angle_from_the_leaving_atom": 74}]}, {"point": "intermediate 5", "what": "an adduct", "molecules": "Si₂H₅O₂F₃ + OH⁻ + 5 H₂O", "free_energy_at_25_C_kJ_per_mol": {"ωB97M-V": 4.8, "PBE0-D3(BJ)": -1.2, "r²SCAN-D4": -8.7, "LC-ωPBE-D3(BJ)": 3.4, "ωB97M-V in C-PCM": -2.8}, "energy_without_thermal_terms_by_ωB97M-V_kJ_per_mol": -71.9, "centre": "Si2", "centre's_charge": 2.03, "centre's_neighbours": [{"atoms": "Si2–O5", "group": "O(Si), which leaves", "length_ang": 1.654, "bond_order": 0.68, "charge": -1.02, "hydrogen_bonds_accepted": 1}, {"atoms": "Si2–F1", "group": "F", "length_ang": 1.632, "bond_order": 0.6, "charge": -0.6, "hydrogen_bonds_accepted": 0, "angle_from_the_leaving_atom": 117}, {"atoms": "Si2–F3", "group": "F", "length_ang": 1.633, "bond_order": 0.6, "charge": -0.6, "hydrogen_bonds_accepted": 0, "angle_from_the_leaving_atom": 120}, {"atoms": "Si2–F4", "group": "F", "length_ang": 1.69, "bond_order": 0.53, "charge": -0.62, "hydrogen_bonds_accepted": 0, "angle_from_the_leaving_atom": 93}, {"atoms": "Si2–O7", "group": "OH₂", "length_ang": 1.79, "bond_order": 0.49, "charge": -0.75, "hydrogen_bonds_accepted": 0, "angle_from_the_leaving_atom": 93}], "imaginary_modes_counted_as_real_per_cm": ["1i"]}, {"point": "saddle 5", "what": "Between the two ends of its descents, H18 moves from O7 to O8 and H19 moves from O8 to O11.", "unstable_mode_per_cm": "601i", "that_mode_mostly_changes": ["O11–H19", "O8–H19", "O8–H18"], "free_energy_at_25_C_kJ_per_mol": {"ωB97M-V": -1.1, "PBE0-D3(BJ)": -9.6, "r²SCAN-D4": -16.9, "LC-ωPBE-D3(BJ)": -5.4, "ωB97M-V in C-PCM": -7.5}, "energy_without_thermal_terms_by_ωB97M-V_kJ_per_mol": -69.8, "note": "By ωB97M-V, with the thermal terms, it lies under a neighbouring minimum, and so is no barrier from that side.", "centre": "Si2", "centre's_charge": 2.02, "centre's_neighbours": [{"atoms": "Si2–O5", "group": "O(Si), which leaves", "length_ang": 1.646, "bond_order": 0.69, "charge": -1.03, "hydrogen_bonds_accepted": 0}, {"atoms": "Si2–F1", "group": "F", "length_ang": 1.635, "bond_order": 0.59, "charge": -0.6, "hydrogen_bonds_accepted": 0, "angle_from_the_leaving_atom": 117}, {"atoms": "Si2–F3", "group": "F", "length_ang": 1.637, "bond_order": 0.59, "charge": -0.6, "hydrogen_bonds_accepted": 0, "angle_from_the_leaving_atom": 120}, {"atoms": "Si2–F4", "group": "F", "length_ang": 1.693, "bond_order": 0.53, "charge": -0.63, "hydrogen_bonds_accepted": 0, "angle_from_the_leaving_atom": 94}, {"atoms": "Si2–O7", "group": "OH₂", "length_ang": 1.789, "bond_order": 0.5, "charge": -0.77, "hydrogen_bonds_accepted": 0, "angle_from_the_leaving_atom": 93}], "other_changing_bonds": [{"atoms": "O7–H18", "length_ang": 1.099, "bond_order": 0.54}, {"atoms": "O8–H18", "length_ang": 1.354, "bond_order": 0.31}, {"atoms": "O8–H19", "length_ang": 1.136, "bond_order": 0.51}, {"atoms": "O11–H19", "length_ang": 1.303, "bond_order": 0.36}]}, "intermediate 1", "saddle 1", "intermediate 2", "saddle 2", "intermediate 3", "saddle 3", "intermediate 4", "saddle 4", "the products' complex"], "barrier_at_25_C_kJ_per_mol": {"ωB97M-V": 52.5, "PBE0-D3(BJ)": 52.0, "r²SCAN-D4": 42.6, "LC-ωPBE-D3(BJ)": 47.2, "ωB97M-V in C-PCM": 55.2}}, "net_reaction": {"about": "That bond's reaction with the neutral reagent, between separate molecules in the continuum with no explicit water, each at 1 mol/L but for water, which is pure. Against eight measured equilibria, ωB97M-V's net reactions are 28 kJ/mol (109%) too favourable for the four in which HF replaces a borate's OH, and 6 (47%) off on average for the rest.", "smiles": "F[Si](F)(F)O[SiH3] + O >> O[SiH3] + O[Si](F)(F)F", "free_energy_at_25_C_kJ_per_mol": {"ωB97M-V": 1.5, "PBE0-D3(BJ)": 1.7, "r²SCAN-D4": 0.1, "LC-ωPBE-D3(BJ)": 3.7, "CCSD(T)": 4.0, "ωB97M-V in C-PCM": 2.2}, "energy_without_thermal_terms_by_ωB97M-V_kJ_per_mol": 16.2}, "other_saddles_or_held_points": {"about": "These are the structures' own B3LYP-D4 energies, with no thermal terms, above the reactants' complex. None is on the paths above.", "list": [{"between": ["the products' complex", "intermediate 2"], "is_a_saddle": true, "energy_kJ_per_mol": -40.3, "changing_bonds_ang": ["Si–O 1.88", "O–H 1.29", "O–H 1.14", "O–H 1.04", "O–H 1.50"]}]}, "starts_in_the_search": 7430, "series": ["Si–OSiH₃, with OH or F on the centre, in which what changes is the number of F groups on the centre", "Si–OSiH₃, with F or OSiH₃ on the centre, in which what changes is the number of OSiH₃ groups on the centre", "SiF₃ bound to another Si through O, in which what changes is the group that leaves", "Si–OSiH₃, with F or CH₃ on the centre, in which what changes is the number of CH₃ groups on the centre", "SiF₃ bound to SiH₃ through a bridge, in which what changes is the bridge", "SiF₃–OSiH₃ with each etchant"], "structures_ang": {"the separate cluster": ["F -0.840 -1.371 2.127", "Si -1.008 -0.107 1.184", "F -0.867 1.173 2.108", "F -2.503 -0.129 0.655", "O 0.038 -0.112 0.014", "Si 1.081 0.096 -1.262", "H 1.416 1.532 -1.351", "H 0.395 -0.367 -2.486", "H 2.287 -0.714 -0.989"], "the reactants' complex": ["F 0.515 0.749 -1.329", "Si -0.643 0.852 -2.407", "F -0.941 -0.566 -3.051", "F 0.045 1.654 -3.606", "O -1.910 1.689 -1.965", "Si -3.174 1.943 -0.911", "O -1.590 -0.725 -0.370", "O -0.961 0.054 2.137", "O 0.461 -2.664 -0.444", "O 2.858 -1.325 -0.867", "O 2.644 0.065 1.314", "O 1.070 -1.822 2.257", "O 0.913 1.981 1.494", "H -4.135 0.825 -1.010", "H -3.812 3.203 -1.348", "H -2.653 2.082 0.464", "H -2.447 -1.177 -0.374", "H -0.382 0.831 1.934", "H -0.304 -0.668 2.297", "H -0.251 -1.989 -0.497", "H 1.293 -2.188 -0.680", "H 3.584 -1.954 -0.748", "H -1.441 -0.432 0.570", "H 2.841 -0.768 -0.009", "H 3.480 0.226 1.774", "H 1.729 -1.115 1.954", "H 0.835 -2.280 1.424", "H 1.640 1.262 1.413", "H 0.736 2.258 0.583"], "held point 1": ["F -0.631 4.016 -2.659", "Si -0.584 2.556 -2.035", "F 0.525 2.606 -0.906", "F -1.986 2.339 -1.327", "O -0.279 1.498 -3.161", "Si -0.286 -0.006 -3.876", "O -0.487 -0.504 -0.632", "O -2.222 -1.090 2.800", "O -0.765 -2.709 1.057", "O 2.331 -0.090 -0.578", "O 1.588 0.604 1.945", "O 1.670 -2.171 2.383", "O -0.931 0.805 1.618", "H -0.117 0.234 -5.325", "H -1.580 -0.666 -3.611", "H 0.846 -0.795 -3.352", "H -0.696 0.054 0.182", "H -1.745 -0.284 2.387", "H -1.900 -1.138 3.712", "H -1.331 -2.253 1.724", "H -0.659 -2.022 0.355", "H 2.822 -0.921 -0.496", "H 0.486 -0.432 -0.718", "H 2.184 0.210 0.354", "H 1.944 1.302 2.513", "H 1.699 -1.192 2.302", "H 0.839 -2.420 1.919", "H 0.569 0.772 1.855", "H -1.306 1.695 1.567"], "intermediate 1": ["F -0.435 -3.291 1.478", "Si -0.210 -1.829 0.762", "F -0.683 -2.536 -0.730", "F 0.265 -1.210 2.285", "O 1.309 -1.494 0.142", "Si 2.052 -2.007 -1.248", "O 0.355 2.371 -0.747", "O -1.415 1.897 1.358", "O 2.311 1.090 0.776", "O -1.450 -0.730 0.705", "O 0.721 1.396 3.086", "O -2.805 -0.364 -1.624", "O -0.628 0.827 -2.759", "H 1.412 -1.436 -2.457", "H 3.447 -1.509 -1.172", "H 2.063 -3.485 -1.337", "H 1.120 1.944 -0.293", "H -2.314 2.214 1.528", "H -0.352 2.336 -0.065", "H 1.882 1.318 1.632", "H 2.022 0.167 0.621", "H -1.494 0.924 1.178", "H -1.976 -0.704 -0.135", "H 0.589 0.433 2.978", "H -0.053 1.765 2.607", "H -2.053 0.091 -2.085", "H -3.480 0.321 -1.507", "H -0.222 1.371 -2.033", "H 0.021 0.131 -2.943"], "saddle 1": ["F -1.249 1.097 0.438", "Si 0.197 1.945 0.672", "F -0.478 3.133 1.590", "F 1.776 2.589 0.733", "O 0.642 0.790 1.832", "Si 2.070 0.542 2.620", "O 1.301 -0.014 -0.801", "O -0.995 -1.366 2.285", "O 0.668 -2.474 0.317", "O -0.957 1.335 -3.152", "O -2.164 -0.586 -1.589", "O 0.044 2.521 -0.919", "O -1.045 -3.054 -1.779", "H 3.177 0.211 1.692", "H 2.456 1.711 3.447", "H 1.847 -0.617 3.519", "H -1.885 -1.251 1.921", "H 1.096 -0.892 -0.396", "H -0.575 1.779 -2.351", "H 0.072 -2.790 -0.402", "H -0.538 -0.508 2.117", "H -0.190 1.045 -3.668", "H -1.777 0.011 -2.273", "H -1.886 -0.155 -0.757", "H 0.056 -2.187 1.032", "H 0.809 3.046 -1.195", "H 0.765 0.013 -1.607", "H -1.495 -2.170 -1.729", "H -1.740 -3.704 -1.596"], "intermediate 2": ["F -3.101 -0.237 0.819", "Si -1.764 0.713 0.330", "F -2.503 2.110 0.994", "F -2.508 1.056 -1.164", "O -0.968 -0.700 -0.361", "Si -1.491 -2.251 -0.294", "O -0.376 1.826 -0.290", "O 1.982 1.976 0.887", "O 1.288 -0.577 -1.818", "O 0.427 1.795 -2.837", "O 2.794 -0.593 0.542", "O -0.875 0.482 1.813", "O 0.962 -1.314 2.453", "H -2.766 -2.467 -1.026", "H -1.652 -2.755 1.094", "H -0.449 -3.080 -0.956", "H 0.497 1.843 0.205", "H -0.175 1.849 -1.267", "H -0.268 1.664 -3.500", "H 1.311 -1.382 -2.357", "H 0.439 -0.626 -1.297", "H 0.815 0.899 -2.685", "H 1.895 2.140 1.838", "H 2.360 1.059 0.815", "H 2.345 -0.681 -0.328", "H -1.153 1.086 2.514", "H 2.156 -0.973 1.196", "H 0.548 -2.190 2.460", "H 0.230 -0.672 2.220"], "saddle 2": ["F 1.347 0.067 -0.825", "Si 1.172 1.288 0.389", "F 0.952 2.606 1.486", "F 2.792 1.800 0.096", "O -0.481 0.716 0.734", "Si -1.451 1.163 1.975", "O 1.762 0.225 1.662", "O 0.626 -2.097 2.225", "O 1.062 -2.591 -0.458", "O -0.850 1.451 -2.740", "O -1.865 -0.189 -1.297", "O 0.599 2.355 -0.940", "O -1.284 -2.743 -1.767", "H -2.631 0.257 1.953", "H -0.802 1.034 3.304", "H -1.960 2.554 1.837", "H 1.065 -1.210 2.056", "H 1.232 -1.639 -0.633", "H 0.246 3.189 -0.600", "H 0.886 -2.600 0.513", "H 1.198 -2.548 2.863", "H -0.288 1.049 -3.423", "H -1.383 0.582 -2.117", "H -1.325 0.051 -0.478", "H -0.403 -2.776 -1.302", "H -0.198 1.868 -2.000", "H 2.727 0.224 1.704", "H -1.655 -1.143 -1.522", "H -1.091 -2.942 -2.696"], "intermediate 3": ["F 1.364 0.091 -0.849", "Si 1.145 1.336 0.334", "F 0.864 2.640 1.437", "F 2.761 1.881 0.074", "O -0.513 0.708 0.680", "Si -1.461 1.104 1.964", "O 1.737 0.294 1.629", "O 0.676 -2.039 2.264", "O 1.106 -2.560 -0.408", "O -0.816 1.393 -2.981", "O -1.824 -0.202 -1.262", "O 0.558 2.353 -0.993", "O -1.306 -2.703 -1.538", "H -2.608 0.157 1.953", "H -0.762 0.971 3.264", "H -2.017 2.478 1.861", "H 1.270 -2.458 2.905", "H -0.389 -2.742 -1.139", "H -0.235 1.801 -2.258", "H 1.272 -1.611 -0.604", "H 1.085 -1.142 2.071", "H -0.204 0.985 -3.613", "H -1.470 0.348 -2.055", "H -1.257 0.130 -0.444", "H 0.950 -2.553 0.567", "H 0.202 3.190 -0.665", "H 2.700 0.322 1.687", "H -1.625 -1.196 -1.420", "H -1.203 -2.978 -2.462"], "saddle 3": ["F 1.374 0.112 -0.867", "Si 1.170 1.350 0.313", "F 0.828 2.612 1.438", "F 2.773 1.904 0.092", "O -0.541 0.697 0.648", "Si -1.482 1.107 1.961", "O 1.711 0.288 1.604", "O 0.626 -2.045 2.224", "O 1.164 -2.565 -0.434", "O -0.819 1.429 -3.024", "O -1.817 -0.195 -1.198", "O 0.566 2.361 -0.992", "O -1.296 -2.774 -1.502", "H -2.628 0.165 1.940", "H -0.743 0.947 3.230", "H -2.011 2.487 1.851", "H 1.189 -2.457 2.895", "H -0.366 -2.785 -1.143", "H -0.240 1.814 -2.296", "H 1.314 -1.616 -0.633", "H 1.042 -1.151 2.043", "H -0.206 1.028 -3.658", "H -1.500 0.317 -2.000", "H -1.140 0.224 -0.272", "H 0.983 -2.556 0.536", "H 0.227 3.205 -0.666", "H 2.672 0.313 1.701", "H -1.629 -1.168 -1.359", "H -1.219 -3.048 -2.429"], "intermediate 4": ["F 0.733 2.354 -0.840", "Si 1.328 1.322 0.420", "F 0.913 2.547 1.546", "F 2.880 1.968 0.226", "O -0.560 0.795 0.662", "Si -1.579 1.407 1.847", "O 1.773 0.251 1.712", "O 0.528 -2.016 2.405", "O 1.195 -2.606 -0.243", "O -0.766 1.672 -3.001", "O -1.789 -0.237 -1.306", "O 1.512 0.025 -0.701", "O -1.072 -2.840 -1.680", "H -1.901 2.832 1.615", "H -2.823 0.608 1.744", "H -0.969 1.210 3.176", "H -0.422 -1.858 2.499", "H -0.214 -2.829 -1.172", "H -0.180 1.987 -2.279", "H 1.358 -1.642 -0.430", "H 0.923 -1.130 2.171", "H -0.166 1.395 -3.710", "H -1.525 -1.170 -1.514", "H -1.018 0.323 -0.138", "H 0.921 -2.594 0.701", "H 1.260 0.251 -1.606", "H 1.952 0.731 2.531", "H -1.465 0.325 -2.050", "H -0.828 -3.081 -2.586"], "saddle 4": ["F 1.733 0.112 -0.708", "Si 1.585 1.433 0.333", "F 1.084 2.632 1.431", "F 3.113 2.027 0.100", "O -0.701 0.571 0.726", "Si -1.556 0.981 2.078", "O 1.893 0.371 1.640", "O 0.840 -2.079 2.086", "O 0.810 -2.503 -0.634", "O -0.316 1.259 -3.169", "O -2.086 0.026 -1.455", "O 0.767 2.247 -0.928", "O -1.749 -2.703 -1.504", "H -2.722 0.072 2.232", "H -0.665 0.842 3.250", "H -2.063 2.376 2.009", "H 1.229 -1.176 1.935", "H 1.118 -1.596 -0.825", "H 0.344 3.068 -0.642", "H 0.789 -2.512 0.354", "H 1.524 -2.571 2.564", "H 0.314 0.647 -3.579", "H -1.510 0.395 -2.167", "H -1.220 0.379 -0.115", "H -0.799 -2.681 -1.211", "H 0.154 1.621 -2.370", "H 1.842 0.823 2.494", "H -2.017 -0.956 -1.543", "H -1.735 -3.109 -2.383"], "the products' complex": ["F -1.941 1.768 -0.414", "Si -2.123 0.069 -0.526", "F -2.372 -1.620 -0.679", "F -3.749 0.276 -0.422", "O 0.465 -2.235 0.845", "Si 0.307 -3.474 -0.241", "O -1.255 -0.117 0.877", "O 2.266 -0.384 0.315", "O -0.629 1.314 3.079", "O 0.580 2.967 -0.513", "O 1.303 0.741 -2.044", "O -1.384 0.117 -2.034", "O 1.765 1.912 1.785", "H 0.190 -2.970 -1.632", "H 1.489 -4.375 -0.176", "H -0.904 -4.237 0.134", "H 1.998 -0.047 -0.570", "H -0.819 -0.994 0.979", "H 0.975 1.726 2.343", "H -0.945 0.840 2.269", "H 1.681 0.680 -2.934", "H 0.972 2.320 -1.138", "H -0.340 2.648 -0.419", "H 2.123 0.391 0.914", "H 0.349 0.501 -2.134", "H -1.385 -0.747 -2.474", "H -1.183 2.106 3.141", "H 1.184 -1.549 0.670", "H 1.383 2.372 1.000"], "held point 2": ["F -1.204 -1.668 -1.449", "Si 0.038 -0.799 -1.911", "F 0.745 -0.214 -0.624", "F 1.070 -1.826 -2.545", "O -0.341 0.310 -2.966", "Si -1.190 1.632 -3.519", "O 0.005 2.850 0.439", "O 0.520 1.148 2.330", "O -1.624 -0.329 1.890", "O -0.739 -2.962 1.338", "O 2.576 -0.376 2.145", "O 1.975 -2.759 1.037", "O -2.142 1.240 -0.354", "H -2.634 1.324 -3.498", "H -0.730 1.857 -4.906", "H -0.872 2.801 -2.675", "H 0.752 2.820 -0.177", "H 0.253 2.205 1.194", "H 0.517 1.572 3.200", "H -1.303 -1.238 1.707", "H -0.797 0.211 2.106", "H 0.239 -2.907 1.191", "H -1.109 -3.145 0.462", "H 3.241 0.119 1.644", "H 1.762 0.256 2.219", "H 2.243 -2.738 0.106", "H 2.215 -1.862 1.399", "H -1.412 1.876 -0.177", "H -2.053 0.604 0.394"], "intermediate 5": ["F 0.270 -2.449 2.582", "Si -0.542 -2.145 1.199", "F -2.149 -1.856 1.153", "F -0.851 -3.797 1.024", "O 0.353 -2.065 -0.189", "Si 0.919 -3.251 -1.211", "O -0.339 -0.400 1.544", "O 1.955 0.651 1.536", "O 0.522 0.359 -1.758", "O -0.456 3.598 0.684", "O 1.533 2.301 -0.320", "O -1.992 1.357 0.729", "O -2.130 0.782 -1.950", "H 1.786 -2.565 -2.194", "H -0.201 -3.915 -1.917", "H 1.713 -4.251 -0.461", "H 2.127 1.134 2.358", "H 0.613 0.020 1.572", "H 1.852 1.378 0.785", "H 0.529 -0.393 -1.138", "H 0.363 3.163 0.251", "H -1.486 2.214 0.723", "H -0.779 4.244 0.039", "H 2.309 2.769 -0.658", "H 0.938 1.127 -1.244", "H -1.015 0.298 1.190", "H -2.154 1.157 -0.226", "H -2.541 -0.072 -2.151", "H -1.148 0.606 -1.950"], "saddle 5": ["F 0.383 -2.983 2.126", "Si -0.636 -2.296 1.048", "F -2.205 -1.974 1.387", "F -1.093 -3.838 0.519", "O -0.015 -1.859 -0.412", "Si 0.231 -2.600 -1.866", "O -0.234 -0.719 1.792", "O 2.057 0.082 1.443", "O 0.291 1.339 -2.252", "O -0.055 3.387 1.071", "O 1.740 1.910 -0.137", "O -1.796 1.276 1.220", "O -2.227 0.733 -1.440", "H 1.056 -3.821 -1.707", "H 0.953 -1.634 -2.727", "H -1.060 -2.951 -2.504", "H 2.418 0.446 2.265", "H 0.798 -0.364 1.667", "H 1.956 0.946 0.713", "H 0.725 0.608 -2.716", "H 0.695 2.876 0.622", "H -1.208 2.074 1.205", "H 0.293 3.645 1.937", "H 2.580 2.337 -0.358", "H 0.883 1.537 -1.456", "H -0.854 0.058 1.574", "H -2.018 1.109 0.270", "H -2.358 -0.223 -1.520", "H -1.301 0.897 -1.765"]}, "run_times": ["search by a learned potential (OrbMol-v2) plus a model of solvation (29 atoms): 574 s on 32 vCPUs (AMD EPYC).", "convergence of saddles, with the descents to their ends, by B3LYP-D4 in C-PCM water, in PySCF, 8 runs (29 atoms): 618 to 1,269 s each on 8 vCPUs (AMD EPYC, Intel Xeon).", "relaxation of the lowest candidates by B3LYP-D4 in C-PCM water, in PySCF, 7 runs (29 atoms): 412 to 947 s each on 8 vCPUs (AMD EPYC, Intel Xeon).", "vibrations by B3LYP-D4 in C-PCM water, in PySCF, 14 runs (29 atoms): 572 to 979 s each on 32 vCPUs (AMD EPYC, Intel Xeon).", "def2-TZVPD single points in PySCF, in four functionals in SMD water, and in ωB97M-V also in C-PCM and a vacuum, 15 runs (29 atoms): 461 to 1,137 s each on 8 vCPUs (AMD EPYC, Intel Xeon).", "search by a learned potential (OrbMol-v2) plus a model of solvation, 4 runs (3 to 9 atoms): 10 to 175 s each on 4 vCPUs (AMD EPYC).", "relaxation of the lowest candidates by B3LYP-D4 in C-PCM water, in PySCF, 5 runs (3 to 20 atoms): 16 to 267 s each on 4 vCPUs (AMD EPYC).", "vibrations by B3LYP-D4 in C-PCM water, in PySCF, 4 runs (3 to 9 atoms): 7 to 130 s each on 4 vCPUs (AMD EPYC).", "search by a learned potential (OrbMol-v2) plus a model of solvation (20 atoms): 803 s on 16 vCPUs (AMD EPYC).", "vibrations by B3LYP-D4 in C-PCM water, in PySCF (20 atoms): 323 s on 16 vCPUs (AMD EPYC).", "def2-TZVPD single points in PySCF, in four functionals in SMD water, and in ωB97M-V also in C-PCM and a vacuum, 5 runs (3 to 20 atoms): 18 to 290 s each on 4 vCPUs (AMD EPYC)."]}